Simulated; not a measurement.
{"fragment": "CH2CCHNCH2", "formula": "C4H5N", "face": "θ-CuAl₂(101)", "about": "Part of a network of reactions for the thermal atomic layer deposition of CuAl2 on itself. The slab was cut from the crystal at rev-vdW-DF2's lattice (a = 6.044, c = 4.870 Å), and is 6.3 Å thick, with its lowest 42% of atoms held and Al and Cu outermost. In rev-vdW-DF2 its surface energy is 20% above that of the lowest face that was tried, (001), at chemical potentials midway between those of the film's equilibria with its two neighbouring solids. In rev-vdW-DF2's tests of this slab with Cl, CO and an adatom, a finer k-mesh than the energies' moved an energy of adsorption by up to 0.03 eV (2.5%), a wider cell (where the site was the same) by 0.01 eV (1.1%), and more held layers by 0.11 eV (10.4%), where the percentages are of those energies' mean size. By rev-vdW-DF2's static energies this ending would take up more Al even at the film's Al-poor limit, so a lone fragment here binds to a face that would probably be partly covered. The film is taken to be this form of the crystal, though it may grow in another, or be amorphous.", "method": "Plane-wave PAW DFT. rev-vdW-DF2 made the structures and vibrations, from starts that learned potentials proposed, and r²SCAN+rVV10, optB88-vdW and RPBE are single points on those structures. optB88-vdW is close kin to rev-vdW-DF2, so their agreement shows little, and RPBE has no dispersion, so it binds large fragments too weakly. A star marks what is adsorbed. Each fragment is alone in its cell on a clean face, where a film that grows is crowded and rough. Energies are electronic, with no zero-point energy unless they say so. The slab is Al48Cu24, with its lowest 30 atoms held, in a cell of 1.41 nm² by 22.5 Å, with a dipole correction. Its k-mesh is 2×2 shifted for structures and 3×3 shifted for energies, which are extrapolated from a Gaussian smearing of 0.2 eV. Each energy had a search for lower electronic states. rev-vdW-DF2's also tested for a magnet, and the other methods have spin only where it found one. Free molecules and solids were relaxed in rev-vdW-DF2 too, in cells and meshes of their own, and each method has one cutoff for them and the slab. Atoms count as bonded within 1.22 times the sum of their covalent radii plus 0.1 Å, and hollows of different stacking aren't told apart. Wavenumbers are with the slab held still, so by the reduced mass the stretch of a bond to one of its atoms is too low, by up to about half where that atom is much the lighter.", "search": "The learned potential PET-MAD relaxed 112 starts, which were made by docking it at random sites. It then tried 96 changes to the lowest. Another learned potential relaxed 144 more starts. DFT relaxed 5 of the proposed structures.", "known_errors": ["Against 9 binding energies of H, O and small molecules on Ru, Rh and Ir, derived from measurements, the mean absolute error was 0.33 eV (29% of the mean size) in rev-vdW-DF2, 0.49 (43%) in r²SCAN+rVV10, 0.33 (29%) in optB88-vdW and 0.29 (25%) in RPBE. In rev-vdW-DF2, all of them were too strong. RPBE's error is mostly that of NH₃ and two alkanes, which it binds too weakly or not at all. In rev-vdW-DF2, 7 differences between them of over 0.2 eV (0.61 on average) were 25% off, and 100% had the right sign. So rev-vdW-DF2 missed our pass mark (0.2 eV and 25%, with differences under 50% off and 85% right in sign). Trends between faces are barely tested. No measured case had a halogen, a precursor or a large ligand, or was on Mo or a compound.", "A random 75 early fragments were searched again, about three times as hard and from another seed. In rev-vdW-DF2 that found a state over 0.1 eV lower (3% of a mean formation energy) in 6 of them, by at most 0.8 eV. The larger ones among them had had about 50 to 65 starts on PET-MAD, where later ones have 112."], "adsorption_energy_eV": {"reaction": "CH2CCHNCH2(g) → CH2CCHNCH2*", "rev-vdW-DF2": -2.7, "r²SCAN+rVV10": -2.97, "optB88-vdW": -2.75, "RPBE": -1.44, "range": "1.53 eV, 62% of their mean size (0.27 eV without RPBE)", "signs": "agree"}, "formation_energy_eV": {"reaction": "4 CH4(g) + NH3(g) → CH2CCHNCH2* + 7 H2(g)", "rev-vdW-DF2": 4.84, "r²SCAN+rVV10": 5.44, "optB88-vdW": 4.68, "RPBE": 6.45, "range": "1.77 eV, 33% of their mean size (0.76 eV without RPBE)", "signs": "agree"}, "desorption": {"about": "Whole, by detailed balance with an ideal gas, assuming that every collision sticks with no barrier, on 15 sites a nm². It may react sooner. The adsorbate's atoms vibrate harmonically on a rigid slab, with imaginary modes and those under 50 cm⁻¹ raised to that, which understates the entropy of what is loosely bound.", "°C": [200, 300, 400], "rev-vdW-DF2_zero_point_change_on_adsorbing_eV": 0.04, "free_energy_of_adsorption_at_10_Pa_eV": {"rev-vdW-DF2": [-1.18, -0.87, -0.56], "r²SCAN+rVV10": [-1.45, -1.13, -0.82], "optB88-vdW": [-1.23, -0.91, -0.6], "RPBE": [0.07, 0.39, 0.7]}, "log10_rate_constant_per_s": {"rev-vdW-DF2": [-8.6, -3.7, -0.3], "r²SCAN+rVV10": [-11.4, -6.0, -2.2], "optB88-vdW": [-9.1, -4.1, -0.6], "RPBE": [4.8, 7.4, 9.2], "range": [16.2, 13.4, 11.4], "range_without_RPBE": [2.8, 2.3, 1.9]}}, "in_rev-vdW-DF2": {"bonded": "C to 1 Al (×2); C to 1 Al and 1 Cu; N to 1 Al", "bonds_to_the_slab_Å": {"C1–Al(s)": [2.05], "C4–Cu(s)": [2.01], "C4–Al(s)": [2.08], "N7–Al(s)": [1.89], "C8–Al(s)": [2.11]}, "own_bonds_Å": {"C1–C4": 1.52, "C4–C5": 1.41, "C5–N7": 1.34, "N7–C8": 1.46}, "bader_charge_e": -2.44, "bader_charges_e": {"C1": -0.62, "C4": -0.71, "C5": 0.47, "N7": -1.41, "C8": -0.24}, "work_function_eV": {"clean": 4.6, "with_it": 4.33}, "d_band_centre_of_the_bonded_atoms_when_clean_eV": -3.3, "largest_move_of_a_slab_atom_Å": 0.73, "wavenumbers_cm-1": "136 158 196 240 328 347 377 409 474 522 552 581 630 868 918 973 1023 1046 1094 1138 1205 1300 1364 1389 1420 2865 2921 2940 2954 2985", "poses_and_their_eV_above_it_on_the_structures_mesh": [["C to 1 Al (×2); C to 1 Al and 1 Cu; N to 1 Al", 0.0], ["C to 1 Al; C to 1 Al and 1 Cu; C to 1 Cu; N to 1 Al", 0.07], ["C to 1 Cu; C to 1 Al and 1 Cu; N to 1 Al; C to 1 Al", 0.15], ["C to 1 Al (×3); N to 1 Al and 1 Cu", 0.19]], "structure_Å": "C1 0.00 0.00 1.61; H2 -0.67 -0.40 2.39; H3 0.52 0.88 2.04; C4 0.94 -1.06 1.05; C5 1.91 -1.76 1.78; H6 2.34 -1.34 2.71; N7 2.40 -2.94 1.36; C8 3.71 -3.47 1.75; H9 3.60 -4.38 2.36; H10 4.29 -2.72 2.31; Al(s) -1.13 0.70 0.04; Al(s) 1.95 -0.25 -0.59; Cu(s) -0.12 -1.93 -0.42; Al(s) 1.53 -3.68 -0.14; Al(s) 4.70 -3.94 -0.05"}, "run_times": ["a search for a fragment's poses with the learned potential PET-MAD (82 atoms): 562 s on 16 vCPUs (AMD EPYC).", "relaxations with a learned potential, and not DFT (82 atoms): 35 s on one shared H100.", "rev-vdW-DF2 relaxation of a slab, 6 runs (72 to 82 atoms): 53 to 121 s each on 16 vCPUs (AMD EPYC, Intel Xeon).", "rev-vdW-DF2 single point on a slab, with a search for lower electronic states, 4 runs (72 to 82 atoms): 18 to 291 s each on 16 vCPUs (AMD EPYC, Intel Xeon).", "r²SCAN+rVV10 single point on a slab, with a search for lower electronic states, 2 runs (72 to 82 atoms): 152 to 311 s each on 16 vCPUs (Intel Xeon).", "optB88-vdW single point on a slab, with a search for lower electronic states, 2 runs (72 to 82 atoms): 28 to 104 s each on 16 vCPUs (AMD EPYC, Intel Xeon).", "RPBE single point on a slab, with a search for lower electronic states, 2 runs (72 to 82 atoms): 21 to 30 s each on 16 vCPUs (AMD EPYC).", "rev-vdW-DF2 force constants of an adsorbate by finite differences in the DFT code, 2 runs (82 atoms): 318 to 385 s each on 16 vCPUs (AMD EPYC)."]}